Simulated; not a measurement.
{"material": "amorphous Si₀.₆Be₀.₄O₀.₉₇N₀.₄₂ on 4H-SiC", "family": "amorphous insulators on GaN and silicon carbide", "design": {"channel": "4H-SiC", "host": "Si", "guest": "Be", "share": 0.4, "nitrogen": 0.3}, "what": "one periodic stack of amorphous Si₀.₆Be₀.₄O₀.₉₇N₀.₄₂ and 4H-SiC(0001), with two interfaces", "formula": "Be20C120H24N24O56Si150", "method": "Quenched from the melt with the learned potential PET-MAD, and partly relaxed in r²SCAN with the channel's inner planes held. The barriers use this stack's line-up, HSE06 edges for the channel, and dielectric-dependent PBE0 edges for the vibrating glass. The channel is two mirrored halves, whose backs are capped with hydrogen and face each other across a gap.", "check_against_measurements": {"summary": "Barriers for holes were compared with 18 photoemission values from three groups, mostly of simple oxides on GaN. A change of insulator within one group's values was 0.63 eV off, against 1.03 eV for predicting no change, but among the metal oxides alone it was hardly better than predicting no change. Barriers for electrons failed the same check (1.6 eV off, no better than no change), and oxynitrides, the interface's own dipole and the other properties are unchecked.", "properties": {"barrier for holes": {"bar": "missed, with an error in a change of 0.63 eV, where 0.5 was allowed and predicting no change gives 1.03", "least_change_taken_as_resolved": "0.65 eV"}}, "failed": {"barrier for electrons": "an error in a change of 1.63 eV, against a bar of 0.50 and 1.60 for predicting no change"}}, "known_limit": "Against 12 measured cases on GaN and SiC, ten of this method's conduction edges were within about 0.8 eV, as often high as low. MgO's was about 3 eV too low, and that of an oxide of Al and Ti 1.5 eV too high. So a change in the barrier for electrons between insulators was no better than predicting none.", "caveats": ["By our own rule, a cell is partly crystallised if its cations' strongest Bragg peak is over half a perfect crystal's. Glassy ones have 0.15 to 0.4 of it, and some lie between.", "The hybrid's gaps of these glasses can miss those of real films by about 2 eV either way. Silica's is 9.9 eV against a measured 8.9 (Afanas'ev and Stesmans, 2000), and MgO's barriers on GaN are 2.3 eV for holes and 0.1 for electrons, against a measured 1.2 and 2.8 (Supardan and colleagues, 2019)."], "against_photoemission": "This very pair wasn't compared. In the check's SiO₂ on 4H-SiC, the insulator's conduction edge over the channel's valence edge is 0.13 eV above one group's measured value, and the barrier for holes is 0.88 eV above one group's measured value. Nitrogen moves the valence edge, and this design may miss by another amount.", "quench_ps": 13.8, "partly_crystallised": false, "strongest_bragg_peak_of_the_cations": 0.168, "barriers_ev": {"electrons": 2.598, "holes": 1.22}, "r2scan_gap_at_one_k_point_ev": 0.969, "largest_force_left_ev_angstrom": 0.094, "structure_from_learned_potential": {"lattice_angstrom": [[9.228, 5.328, 0.0], [-9.228, 5.328, 0.0], [0.0, 0.0, 44.455]], "sites_fractional": [["Si", 0.9969, 0.5019, 0.6162], ["Si", 0.163, 0.831, 0.6144], ["Si", 0.0027, 0.9968, 0.6169], ["Si", 0.1672, 0.3363, 0.6163], ["Si", 0.3267, 0.665, 0.6146], ["Si", 0.3329, 0.1634, 0.6165], ["Si", 0.4896, 0.4927, 0.6179], ["Si", 0.656, 0.821, 0.62], ["Si", 0.4977, 0.9995, 0.6148], ["Si", 0.661, 0.328, 0.6171], ["Si", 0.8275, 0.6615, 0.6161], ["Si", 0.836, 0.1709, 0.6173], ["C", 0.1623, 0.6652, 0.6011], ["C", 0.3306, 0.9986, 0.6011], ["C", 0.1669, 0.1676, 0.6029], ["C", 0.3317, 0.5011, 0.6016], ["C", 0.4972, 0.8311, 0.6032], ["C", 0.4972, 0.3315, 0.6029], ["C", 0.6592, 0.6605, 0.6035], ["C", 0.8293, 0.9954, 0.6064], ["C", 0.6675, 0.1658, 0.6023], ["C", 0.8282, 0.4946, 0.6027], ["C", 0.9952, 0.8294, 0.6014], ["C", 0.0003, 0.3354, 0.602], ["Si", 0.1656, 0.6661, 0.559], ["Si", 0.3327, 0.0002, 0.5592], ["Si", 0.167, 0.167, 0.5601], ["Si", 0.3333, 0.5001, 0.5595], ["Si", 0.5, 0.8328, 0.56], ["Si", 0.4996, 0.3333, 0.5601], ["Si", 0.6648, 0.6655, 0.5605], ["Si", 0.8321, 0.9986, 0.5612], ["Si", 0.6675, 0.1672, 0.5598], ["Si", 0.8322, 0.4985, 0.5599], ["Si", 0.9991, 0.8329, 0.5595], ["Si", 0.0001, 0.3339, 0.5597], ["C", 0.1667, 0.5, 0.5458], ["C", 0.3333, 0.8333, 0.5458], ["C", 0.1667, 1.0, 0.5458], ["C", 0.3333, 0.3333, 0.5458], ["C", 0.5, 0.6667, 0.5458], ["C", 0.5, 0.1667, 0.5458], ["C", 0.6667, 0.5, 0.5458], ["C", 0.8333, 0.8333, 0.5458], ["C", 0.6667, 1.0, 0.5458], ["C", 0.8333, 0.3333, 0.5458], ["C", 0.0, 0.6667, 0.5458], ["C", 0.0, 0.1667, 0.5458], ["Si", 0.1667, 0.5, 0.5032], ["Si", 0.3333, 0.8333, 0.5032], ["Si", 0.1667, 1.0, 0.5032], ["Si", 0.3333, 0.3333, 0.5032], ["Si", 0.5, 0.6667, 0.5032], ["Si", 0.5, 0.1667, 0.5032], ["Si", 0.6667, 0.5, 0.5032], ["Si", 0.8333, 0.8333, 0.5032], ["Si", 0.6667, 1.0, 0.5032], ["Si", 0.8333, 0.3333, 0.5032], ["Si", 0.0, 0.6667, 0.5032], ["Si", 0.0, 0.1667, 0.5032], ["C", 0.1667, 0.6667, 0.489], ["C", 0.3333, 0.0, 0.489], ["C", 0.1667, 0.1667, 0.489], ["C", 0.3333, 0.5, 0.489], ["C", 0.5, 0.8333, 0.489], ["C", 0.5, 0.3333, 0.489], ["C", 0.6667, 0.6667, 0.489], ["C", 0.8333, 0.0, 0.489], ["C", 0.6667, 0.1667, 0.489], ["C", 0.8333, 0.5, 0.489], ["C", 0.0, 0.8333, 0.489], ["C", 0.0, 0.3333, 0.489], ["Si", 0.1667, 0.6667, 0.4465], ["Si", 0.3333, 0.0, 0.4465], ["Si", 0.1667, 0.1667, 0.4465], ["Si", 0.3333, 0.5, 0.4465], ["Si", 0.5, 0.8333, 0.4465], ["Si", 0.5, 0.3333, 0.4465], ["Si", 0.6667, 0.6667, 0.4465], ["Si", 0.8333, 0.0, 0.4465], ["Si", 0.6667, 0.1667, 0.4465], ["Si", 0.8333, 0.5, 0.4465], ["Si", 0.0, 0.8333, 0.4465], ["Si", 0.0, 0.3333, 0.4465], ["C", 1.0, 0.5, 0.4325], ["C", 0.1667, 0.8333, 0.4325], ["C", 0.0, 0.0, 0.4325], ["C", 0.1667, 0.3333, 0.4325], ["C", 0.3333, 0.6667, 0.4325], ["C", 0.3333, 0.1667, 0.4325], ["C", 0.5, 0.5, 0.4325], ["C", 0.6667, 0.8333, 0.4325], ["C", 0.5, 1.0, 0.4325], ["C", 0.6667, 0.3333, 0.4325], ["C", 0.8333, 0.6667, 0.4325], ["C", 0.8333, 0.1667, 0.4325], ["Si", 1.0, 0.5, 0.3899], ["Si", 0.1667, 0.8333, 0.3899], ["Si", 0.0, 0.0, 0.3899], ["Si", 0.1667, 0.3333, 0.3899], ["Si", 0.3333, 0.6667, 0.3899], ["Si", 0.3333, 0.1667, 0.3899], ["Si", 0.5, 0.5, 0.3899], ["Si", 0.6667, 0.8333, 0.3899], ["Si", 0.5, 1.0, 0.3899], ["Si", 0.6667, 0.3333, 0.3899], ["Si", 0.8333, 0.6667, 0.3899], ["Si", 0.8333, 0.1667, 0.3899], ["C", 0.1667, 0.6667, 0.3757], ["C", 0.3333, 0.0, 0.3757], ["C", 0.1667, 0.1667, 0.3757], ["C", 0.3333, 0.5, 0.3757], ["C", 0.5, 0.8333, 0.3757], ["C", 0.5, 0.3333, 0.3757], ["C", 0.6667, 0.6667, 0.3757], ["C", 0.8333, 0.0, 0.3757], ["C", 0.6667, 0.1667, 0.3757], ["C", 0.8333, 0.5, 0.3757], ["C", 0.0, 0.8333, 0.3757], ["C", 0.0, 0.3333, 0.3757], ["H", 0.1667, 0.6667, 0.3516], ["H", 0.3333, 0.0, 0.3516], ["H", 0.1667, 0.1667, 0.3516], ["H", 0.3333, 0.5, 0.3516], ["H", 0.5, 0.8333, 0.3516], ["H", 0.5, 0.3333, 0.3516], ["H", 0.6667, 0.6667, 0.3516], ["H", 0.8333, 0.0, 0.3516], ["H", 0.6667, 0.1667, 0.3516], ["H", 0.8333, 0.5, 0.3516], ["H", 0.0, 0.8333, 0.3516], ["H", 0.0, 0.3333, 0.3516], ["Si", 0.0027, 0.5098, 0.9977], ["Si", 0.1684, 0.8371, 0.9977], ["Si", 0.001, 0.0042, 0.0026], ["Si", 0.1653, 0.3329, 0.0001], ["Si", 0.3401, 0.6824, 0.9978], ["Si", 0.3287, 0.1655, 0.0003], ["Si", 0.5025, 0.5065, 0.0074], ["Si", 0.672, 0.8415, 0.0002], ["Si", 0.5059, 0.0034, 0.0004], ["Si", 0.6722, 0.3465, 0.9995], ["Si", 0.8376, 0.6747, 0.0004], ["Si", 0.8362, 0.1718, 0.9981], ["C", 0.1698, 0.6711, 0.0129], ["C", 0.3366, 0.0037, 0.0134], ["C", 0.1678, 0.1703, 0.0157], ["C", 0.3335, 0.5066, 0.0114], ["C", 0.5043, 0.8377, 0.015], ["C", 0.499, 0.3354, 0.0131], ["C", 0.669, 0.671, 0.0153], ["C", 0.8371, 0.0086, 0.015], ["C", 0.6706, 0.1759, 0.0125], ["C", 0.8374, 0.5074, 0.0141], ["C", 0.0032, 0.8387, 0.0146], ["C", 0.002, 0.3403, 0.0124], ["Si", 0.1671, 0.6676, 0.0558], ["Si", 0.3333, 0.9999, 0.0562], ["Si", 0.1661, 0.1665, 0.0575], ["Si", 0.3327, 0.5017, 0.0567], ["Si", 0.5003, 0.834, 0.0568], ["Si", 0.4999, 0.3328, 0.0571], ["Si", 0.6675, 0.6677, 0.0577], ["Si", 0.8338, 0.002, 0.0569], ["Si", 0.6679, 0.1684, 0.056], ["Si", 0.8348, 0.5013, 0.0565], ["Si", 0.0009, 0.834, 0.0567], ["Si", 0.9998, 0.3344, 0.0558], ["C", 0.1667, 0.5, 0.0707], ["C", 0.3333, 0.8333, 0.0707], ["C", 0.1667, 1.0, 0.0707], ["C", 0.3333, 0.3333, 0.0707], ["C", 0.5, 0.6667, 0.0707], ["C", 0.5, 0.1667, 0.0707], ["C", 0.6667, 0.5, 0.0707], ["C", 0.8333, 0.8333, 0.0707], ["C", 0.6667, 1.0, 0.0707], ["C", 0.8333, 0.3333, 0.0707], ["C", 0.0, 0.6667, 0.0707], ["C", 0.0, 0.1667, 0.0707], ["Si", 0.1667, 0.5, 0.1133], ["Si", 0.3333, 0.8333, 0.1133], ["Si", 0.1667, 1.0, 0.1133], ["Si", 0.3333, 0.3333, 0.1133], ["Si", 0.5, 0.6667, 0.1133], ["Si", 0.5, 0.1667, 0.1133], ["Si", 0.6667, 0.5, 0.1133], ["Si", 0.8333, 0.8333, 0.1133], ["Si", 0.6667, 1.0, 0.1133], ["Si", 0.8333, 0.3333, 0.1133], ["Si", 0.0, 0.6667, 0.1133], ["Si", 0.0, 0.1667, 0.1133], ["C", 0.1667, 0.6667, 0.1275], ["C", 0.3333, 0.0, 0.1275], ["C", 0.1667, 0.1667, 0.1275], ["C", 0.3333, 0.5, 0.1275], ["C", 0.5, 0.8333, 0.1275], ["C", 0.5, 0.3333, 0.1275], ["C", 0.6667, 0.6667, 0.1275], ["C", 0.8333, 0.0, 0.1275], ["C", 0.6667, 0.1667, 0.1275], ["C", 0.8333, 0.5, 0.1275], ["C", 0.0, 0.8333, 0.1275], ["C", 0.0, 0.3333, 0.1275], ["Si", 0.1667, 0.6667, 0.1699], ["Si", 0.3333, 0.0, 0.1699], ["Si", 0.1667, 0.1667, 0.1699], ["Si", 0.3333, 0.5, 0.1699], ["Si", 0.5, 0.8333, 0.1699], ["Si", 0.5, 0.3333, 0.1699], ["Si", 0.6667, 0.6667, 0.1699], ["Si", 0.8333, 0.0, 0.1699], ["Si", 0.6667, 0.1667, 0.1699], ["Si", 0.8333, 0.5, 0.1699], ["Si", 0.0, 0.8333, 0.1699], ["Si", 0.0, 0.3333, 0.1699], ["C", 1.0, 0.5, 0.184], ["C", 0.1667, 0.8333, 0.184], ["C", 0.0, 0.0, 0.184], ["C", 0.1667, 0.3333, 0.184], ["C", 0.3333, 0.6667, 0.184], ["C", 0.3333, 0.1667, 0.184], ["C", 0.5, 0.5, 0.184], ["C", 0.6667, 0.8333, 0.184], ["C", 0.5, 1.0, 0.184], ["C", 0.6667, 0.3333, 0.184], ["C", 0.8333, 0.6667, 0.184], ["C", 0.8333, 0.1667, 0.184], ["Si", 1.0, 0.5, 0.2266], ["Si", 0.1667, 0.8333, 0.2266], ["Si", 0.0, 0.0, 0.2266], ["Si", 0.1667, 0.3333, 0.2266], ["Si", 0.3333, 0.6667, 0.2266], ["Si", 0.3333, 0.1667, 0.2266], ["Si", 0.5, 0.5, 0.2266], ["Si", 0.6667, 0.8333, 0.2266], ["Si", 0.5, 1.0, 0.2266], ["Si", 0.6667, 0.3333, 0.2266], ["Si", 0.8333, 0.6667, 0.2266], ["Si", 0.8333, 0.1667, 0.2266], ["C", 0.1667, 0.6667, 0.2407], ["C", 0.3333, 0.0, 0.2407], ["C", 0.1667, 0.1667, 0.2407], ["C", 0.3333, 0.5, 0.2407], ["C", 0.5, 0.8333, 0.2407], ["C", 0.5, 0.3333, 0.2407], ["C", 0.6667, 0.6667, 0.2407], ["C", 0.8333, 0.0, 0.2407], ["C", 0.6667, 0.1667, 0.2407], ["C", 0.8333, 0.5, 0.2407], ["C", 0.0, 0.8333, 0.2407], ["C", 0.0, 0.3333, 0.2407], ["H", 0.1667, 0.6667, 0.2648], ["H", 0.3333, 0.0, 0.2648], ["H", 0.1667, 0.1667, 0.2648], ["H", 0.3333, 0.5, 0.2648], ["H", 0.5, 0.8333, 0.2648], ["H", 0.5, 0.3333, 0.2648], ["H", 0.6667, 0.6667, 0.2648], ["H", 0.8333, 0.0, 0.2648], ["H", 0.6667, 0.1667, 0.2648], ["H", 0.8333, 0.5, 0.2648], ["H", 0.0, 0.8333, 0.2648], ["H", 0.0, 0.3333, 0.2648], ["N", 0.1852, 0.6894, 0.7069], ["Si", 0.189, 0.7091, 0.8721], ["N", 0.3375, 0.152, 0.6572], ["Be", 0.2522, 0.1437, 0.7209], ["O", 0.1284, 0.5642, 0.8483], ["O", 0.8207, 0.6479, 0.6517], ["O", 0.2835, 0.4376, 0.8167], ["O", 0.8138, 0.8699, 0.8203], ["Si", 0.8984, 0.2073, 0.8675], ["O", 0.03, 0.4108, 0.8022], ["O", 0.8374, 0.5289, 0.9139], ["O", 0.6008, 0.2584, 0.8229], ["Be", 0.4579, 0.9249, 0.832], ["O", 0.8445, 0.1752, 0.9616], ["Si", 0.5372, 0.8336, 0.7711], ["Si", 0.8241, 0.023, 0.7441], ["O", 0.6355, 0.3033, 0.6542], ["Si", 0.1417, 0.3556, 0.7932], ["N", 0.5034, 0.8488, 0.7011], ["O", 0.6646, 0.201, 0.924], ["O", 0.3547, 0.9857, 0.8192], ["N", 0.8357, 0.8583, 0.9118], ["O", 0.8926, 0.6435, 0.7073], ["O", 0.3689, 0.5758, 0.8711], ["O", 0.0849, 0.2909, 0.867], ["Si", 0.0164, 0.5462, 0.8171], ["N", 0.1707, 0.9937, 0.7055], ["Si", 0.1899, 0.1147, 0.7893], ["O", 0.0929, 0.8897, 0.9105], ["O", 0.6847, 0.7072, 0.7082], ["O", 0.3293, 0.2752, 0.8685], ["Be", 0.1808, 0.831, 0.9272], ["O", 0.3501, 0.2242, 0.8045], ["O", 0.3003, 0.1594, 0.9635], ["O", 0.3026, 0.6537, 0.6525], ["N", 0.8225, 0.0971, 0.8988], ["N", 0.0106, 0.5144, 0.6571], ["Si", 0.0192, 0.3666, 0.7386], ["Be", 0.445, 0.1569, 0.8159], ["N", 0.1127, 0.7133, 0.8011], ["Be", 0.7783, 0.5354, 0.9463], ["O", 0.8601, 0.0915, 0.8377], ["O", 0.5756, 0.4952, 0.8067], ["Be", 0.0278, 0.6428, 0.7287], ["Si", 0.1578, 0.1895, 0.8782], ["Si", 0.4686, 0.7455, 0.8778], ["O", 0.8661, 0.2105, 0.6538], ["Si", 0.8144, 0.2055, 0.9269], ["O", 0.0207, 0.7816, 0.748], ["Be", 0.5953, 0.2837, 0.9347], ["Si", 0.3334, 0.4337, 0.7309], ["N", 0.6956, 0.8499, 0.9637], ["Si", 0.828, 0.7313, 0.7293], ["O", 0.9896, 0.5205, 0.9609], ["Be", 0.0388, 0.7848, 0.7813], ["O", 0.1314, 0.8138, 0.8569], ["O", 0.9555, 0.3598, 0.9163], ["Si", 0.3496, 0.7223, 0.7188], ["Be", 0.7567, 0.7644, 0.8486], ["O", 0.356, 0.7105, 0.9611], ["O", 0.5832, 0.7096, 0.771], ["Si", 0.6841, 0.9453, 0.8327], ["O", 0.1607, 0.3031, 0.9637], ["Si", 0.5696, 0.7396, 0.6917], ["Si", 0.4462, 0.8591, 0.94], ["Si", 0.486, 0.2964, 0.8825], ["O", 0.2054, 0.1032, 0.7541], ["Be", 0.6855, 0.427, 0.8266], ["O", 0.855, 0.5129, 0.8236], ["O", 0.4569, 0.4442, 0.754], ["Si", 0.1585, 0.16, 0.9495], ["Be", 0.3213, 0.3047, 0.6707], ["N", 0.6519, 0.9783, 0.7484], ["Be", 0.2406, 0.4903, 0.8496], ["O", 0.9149, 0.1957, 0.7491], ["O", 0.3743, 0.7545, 0.7552], ["N", 0.6514, 0.823, 0.8635], ["N", 0.8344, 0.6862, 0.9624], ["Si", 0.9913, 0.5237, 0.9234], ["Be", 0.5696, 0.0066, 0.7169], ["N", 0.1675, 0.8279, 0.6534], ["O", 0.0099, 0.01, 0.9639], ["Si", 0.1701, 0.9816, 0.6697], ["O", 0.6757, 0.3836, 0.9633], ["O", 0.442, 0.4657, 0.6545], ["Be", 0.6575, 0.201, 0.8496], ["O", 0.5199, 0.9914, 0.9644], ["N", 0.5465, 0.8765, 0.8076], ["N", 0.1861, 0.3979, 0.7546], ["O", 0.7504, 0.6147, 0.7575], ["O", 0.9796, 0.4891, 0.7442], ["Si", 0.0145, 0.349, 0.6677], ["Be", 0.8774, 0.5941, 0.6753], ["Si", 0.1697, 0.6818, 0.6697], ["O", 0.4791, 0.1429, 0.8751], ["O", 0.5024, 0.3298, 0.9177], ["N", 0.8985, 0.9215, 0.7374], ["O", 0.821, 0.2973, 0.8604], ["Be", 0.0723, 0.9455, 0.7352], ["O", 0.5377, 0.1269, 0.704], ["Be", 0.7762, 0.5532, 0.882], ["O", 0.0229, 0.3391, 0.7029], ["Si", 0.9713, 0.8698, 0.888], ["Si", 0.9788, 0.019, 0.8254], ["N", 0.0901, 0.9452, 0.8055], ["Si", 0.1795, 0.865, 0.8222], ["Si", 0.718, 0.9116, 0.8996], ["N", 0.0758, 0.1721, 0.8015], ["O", 0.1512, 0.1745, 0.9143], ["O", 0.1691, 0.8343, 0.9624], ["N", 0.5423, 0.8279, 0.9125], ["Si", 0.8242, 0.8288, 0.9489], ["O", 0.6121, 0.0382, 0.8487], ["N", 0.1724, 0.3548, 0.6555], ["Si", 0.5967, 0.5682, 0.7727], ["O", 0.3582, 0.9203, 0.9196], ["O", 0.8505, 0.717, 0.8679], ["Be", 0.4178, 0.9835, 0.8872], ["O", 0.6231, 0.7811, 0.656], ["Si", 0.5067, 0.1508, 0.67], ["Be", 0.3212, 0.5153, 0.668], ["O", 0.6311, 0.4369, 0.8659], ["N", 0.1339, 0.661, 0.9075], ["O", 0.0379, 0.994, 0.6526], ["N", 0.3822, 0.5775, 0.705], ["N", 0.0393, 0.0208, 0.8629], ["O", 0.4984, 0.0154, 0.651], ["N", 0.3723, 0.8264, 0.8653], ["Be", 0.4063, 0.3915, 0.8124], ["O", 0.3084, 0.2999, 0.7073]]}, "structure_after_r2scan": {"lattice_angstrom": [[9.228, 5.328, 0.0], [-9.228, 5.328, 0.0], [0.0, 0.0, 44.455]], "sites_fractional": [["Si", 0.9967, 0.5009, 0.6162], ["Si", 0.1636, 0.8295, 0.6146], ["Si", 0.0039, 0.9957, 0.6172], ["Si", 0.1658, 0.335, 0.6166], ["Si", 0.3276, 0.6638, 0.6147], ["Si", 0.3343, 0.1619, 0.6165], ["Si", 0.4899, 0.4906, 0.6177], ["Si", 0.6568, 0.8193, 0.62], ["Si", 0.4988, 0.9974, 0.6146], ["Si", 0.6616, 0.3262, 0.6169], ["Si", 0.828, 0.6604, 0.6163], ["Si", 0.8356, 0.1696, 0.6173], ["C", 0.163, 0.6638, 0.6011], ["C", 0.3313, 0.9969, 0.6011], ["C", 0.1677, 0.1668, 0.6031], ["C", 0.3319, 0.4997, 0.6017], ["C", 0.4979, 0.8294, 0.6031], ["C", 0.4979, 0.33, 0.6028], ["C", 0.6598, 0.6591, 0.6034], ["C", 0.8302, 0.9945, 0.6067], ["C", 0.6676, 0.1642, 0.602], ["C", 0.8282, 0.4935, 0.6026], ["C", 0.9957, 0.8284, 0.6015], ["C", 0.9994, 0.334, 0.6018], ["Si", 0.1656, 0.6659, 0.5592], ["Si", 0.3327, 0.9999, 0.5593], ["Si", 0.1673, 0.1669, 0.5603], ["Si", 0.3333, 0.5, 0.5596], ["Si", 0.5001, 0.8324, 0.5601], ["Si", 0.4997, 0.3331, 0.5601], ["Si", 0.6649, 0.6651, 0.5606], ["Si", 0.8323, 0.9984, 0.5613], ["Si", 0.6676, 0.1669, 0.5598], ["Si", 0.8322, 0.4981, 0.56], ["Si", 0.9991, 0.8325, 0.5597], ["Si", 1.0, 0.3338, 0.5598], ["C", 0.1667, 0.5, 0.5458], ["C", 0.3333, 0.8333, 0.5458], ["C", 0.1667, 1.0, 0.5458], ["C", 0.3333, 0.3333, 0.5458], ["C", 0.5, 0.6667, 0.5458], ["C", 0.5, 0.1667, 0.5458], ["C", 0.6667, 0.5, 0.5458], ["C", 0.8333, 0.8333, 0.5458], ["C", 0.6667, 1.0, 0.5458], ["C", 0.8333, 0.3333, 0.5458], ["C", 0.0, 0.6667, 0.5458], ["C", 0.0, 0.1667, 0.5458], ["Si", 0.1667, 0.5, 0.5032], ["Si", 0.3333, 0.8333, 0.5032], ["Si", 0.1667, 1.0, 0.5032], ["Si", 0.3333, 0.3333, 0.5032], ["Si", 0.5, 0.6667, 0.5032], ["Si", 0.5, 0.1667, 0.5032], ["Si", 0.6667, 0.5, 0.5032], ["Si", 0.8333, 0.8333, 0.5032], ["Si", 0.6667, 1.0, 0.5032], ["Si", 0.8333, 0.3333, 0.5032], ["Si", 0.0, 0.6667, 0.5032], ["Si", 0.0, 0.1667, 0.5032], ["C", 0.1667, 0.6667, 0.489], ["C", 0.3333, 0.0, 0.489], ["C", 0.1667, 0.1667, 0.489], ["C", 0.3333, 0.5, 0.489], ["C", 0.5, 0.8333, 0.489], ["C", 0.5, 0.3333, 0.489], ["C", 0.6667, 0.6667, 0.489], ["C", 0.8333, 0.0, 0.489], ["C", 0.6667, 0.1667, 0.489], ["C", 0.8333, 0.5, 0.489], ["C", 0.0, 0.8333, 0.489], ["C", 0.0, 0.3333, 0.489], ["Si", 0.1667, 0.6667, 0.4465], ["Si", 0.3333, 0.0, 0.4465], ["Si", 0.1667, 0.1667, 0.4465], ["Si", 0.3333, 0.5, 0.4465], ["Si", 0.5, 0.8333, 0.4465], ["Si", 0.5, 0.3333, 0.4465], ["Si", 0.6667, 0.6667, 0.4465], ["Si", 0.8333, 0.0, 0.4465], ["Si", 0.6667, 0.1667, 0.4465], ["Si", 0.8333, 0.5, 0.4465], ["Si", 0.0, 0.8333, 0.4465], ["Si", 0.0, 0.3333, 0.4465], ["C", 1.0, 0.5, 0.4325], ["C", 0.1667, 0.8333, 0.4325], ["C", 0.0, 0.0, 0.4325], ["C", 0.1667, 0.3333, 0.4325], ["C", 0.3333, 0.6667, 0.4325], ["C", 0.3333, 0.1667, 0.4325], ["C", 0.5, 0.5, 0.4325], ["C", 0.6667, 0.8333, 0.4325], ["C", 0.5, 1.0, 0.4325], ["C", 0.6667, 0.3333, 0.4325], ["C", 0.8333, 0.6667, 0.4325], ["C", 0.8333, 0.1667, 0.4325], ["Si", 1.0, 0.5, 0.3899], ["Si", 0.1667, 0.8333, 0.3899], ["Si", 0.0, 0.0, 0.3899], ["Si", 0.1667, 0.3333, 0.3899], ["Si", 0.3333, 0.6667, 0.3899], ["Si", 0.3333, 0.1667, 0.3899], ["Si", 0.5, 0.5, 0.3899], ["Si", 0.6667, 0.8333, 0.3899], ["Si", 0.5, 1.0, 0.3899], ["Si", 0.6667, 0.3333, 0.3899], ["Si", 0.8333, 0.6667, 0.3899], ["Si", 0.8333, 0.1667, 0.3899], ["C", 0.1667, 0.6667, 0.3757], ["C", 0.3333, 0.0, 0.3757], ["C", 0.1667, 0.1667, 0.3757], ["C", 0.3333, 0.5, 0.3757], ["C", 0.5, 0.8333, 0.3757], ["C", 0.5, 0.3333, 0.3757], ["C", 0.6667, 0.6667, 0.3757], ["C", 0.8333, 0.0, 0.3757], ["C", 0.6667, 0.1667, 0.3757], ["C", 0.8333, 0.5, 0.3757], ["C", 0.0, 0.8333, 0.3757], ["C", 0.0, 0.3333, 0.3757], ["H", 0.1667, 0.6667, 0.3516], ["H", 0.3333, 0.0, 0.3516], ["H", 0.1667, 0.1667, 0.3516], ["H", 0.3333, 0.5, 0.3516], ["H", 0.5, 0.8333, 0.3516], ["H", 0.5, 0.3333, 0.3516], ["H", 0.6667, 0.6667, 0.3516], ["H", 0.8333, 0.0, 0.3516], ["H", 0.6667, 0.1667, 0.3516], ["H", 0.8333, 0.5, 0.3516], ["H", 0.0, 0.8333, 0.3516], ["H", 0.0, 0.3333, 0.3516], ["Si", 0.0005, 0.5065, 0.9975], ["Si", 0.1672, 0.8345, 0.9977], ["Si", 0.0021, 0.0042, 0.0017], ["Si", 0.1666, 0.3321, 0.9998], ["Si", 0.3394, 0.6794, 0.9981], ["Si", 0.3293, 0.1646, 0.0005], ["Si", 0.5025, 0.5046, 0.0072], ["Si", 0.6709, 0.8386, 0.0004], ["Si", 0.5044, 0.0005, 0.0003], ["Si", 0.6707, 0.3414, 0.9997], ["Si", 0.8352, 0.6709, 0.0006], ["Si", 0.8349, 0.1688, 0.998], ["C", 0.1681, 0.6681, 0.0128], ["C", 0.3358, 0.0017, 0.0133], ["C", 0.1682, 0.1697, 0.0158], ["C", 0.3337, 0.5052, 0.0119], ["C", 0.5032, 0.8359, 0.0152], ["C", 0.4993, 0.334, 0.0135], ["C", 0.6681, 0.6692, 0.0156], ["C", 0.8365, 0.0065, 0.0147], ["C", 0.6693, 0.1723, 0.0127], ["C", 0.8361, 0.5042, 0.0142], ["C", 0.0019, 0.8369, 0.0142], ["C", 0.0017, 0.3384, 0.0119], ["Si", 0.1668, 0.6669, 0.0556], ["Si", 0.3331, 0.9995, 0.056], ["Si", 0.166, 0.1663, 0.0573], ["Si", 0.3328, 0.5013, 0.0567], ["Si", 0.5002, 0.8337, 0.0567], ["Si", 0.4999, 0.3327, 0.0572], ["Si", 0.6672, 0.6674, 0.0577], ["Si", 0.8338, 0.0017, 0.0566], ["Si", 0.6676, 0.1676, 0.0559], ["Si", 0.8347, 0.5008, 0.0564], ["Si", 0.0007, 0.8338, 0.0564], ["Si", 0.9998, 0.3339, 0.0555], ["C", 0.1667, 0.5, 0.0707], ["C", 0.3333, 0.8333, 0.0707], ["C", 0.1667, 1.0, 0.0707], ["C", 0.3333, 0.3333, 0.0707], ["C", 0.5, 0.6667, 0.0707], ["C", 0.5, 0.1667, 0.0707], ["C", 0.6667, 0.5, 0.0707], ["C", 0.8333, 0.8333, 0.0707], ["C", 0.6667, 1.0, 0.0707], ["C", 0.8333, 0.3333, 0.0707], ["C", 0.0, 0.6667, 0.0707], ["C", 0.0, 0.1667, 0.0707], ["Si", 0.1667, 0.5, 0.1133], ["Si", 0.3333, 0.8333, 0.1133], ["Si", 0.1667, 1.0, 0.1133], ["Si", 0.3333, 0.3333, 0.1133], ["Si", 0.5, 0.6667, 0.1133], ["Si", 0.5, 0.1667, 0.1133], ["Si", 0.6667, 0.5, 0.1133], ["Si", 0.8333, 0.8333, 0.1133], ["Si", 0.6667, 1.0, 0.1133], ["Si", 0.8333, 0.3333, 0.1133], ["Si", 0.0, 0.6667, 0.1133], ["Si", 0.0, 0.1667, 0.1133], ["C", 0.1667, 0.6667, 0.1275], ["C", 0.3333, 0.0, 0.1275], ["C", 0.1667, 0.1667, 0.1275], ["C", 0.3333, 0.5, 0.1275], ["C", 0.5, 0.8333, 0.1275], ["C", 0.5, 0.3333, 0.1275], ["C", 0.6667, 0.6667, 0.1275], ["C", 0.8333, 0.0, 0.1275], ["C", 0.6667, 0.1667, 0.1275], ["C", 0.8333, 0.5, 0.1275], ["C", 0.0, 0.8333, 0.1275], ["C", 0.0, 0.3333, 0.1275], ["Si", 0.1667, 0.6667, 0.1699], ["Si", 0.3333, 0.0, 0.1699], ["Si", 0.1667, 0.1667, 0.1699], ["Si", 0.3333, 0.5, 0.1699], ["Si", 0.5, 0.8333, 0.1699], ["Si", 0.5, 0.3333, 0.1699], ["Si", 0.6667, 0.6667, 0.1699], ["Si", 0.8333, 0.0, 0.1699], ["Si", 0.6667, 0.1667, 0.1699], ["Si", 0.8333, 0.5, 0.1699], ["Si", 0.0, 0.8333, 0.1699], ["Si", 0.0, 0.3333, 0.1699], ["C", 1.0, 0.5, 0.184], ["C", 0.1667, 0.8333, 0.184], ["C", 0.0, 0.0, 0.184], ["C", 0.1667, 0.3333, 0.184], ["C", 0.3333, 0.6667, 0.184], ["C", 0.3333, 0.1667, 0.184], ["C", 0.5, 0.5, 0.184], ["C", 0.6667, 0.8333, 0.184], ["C", 0.5, 1.0, 0.184], ["C", 0.6667, 0.3333, 0.184], ["C", 0.8333, 0.6667, 0.184], ["C", 0.8333, 0.1667, 0.184], ["Si", 1.0, 0.5, 0.2266], ["Si", 0.1667, 0.8333, 0.2266], ["Si", 0.0, 0.0, 0.2266], ["Si", 0.1667, 0.3333, 0.2266], ["Si", 0.3333, 0.6667, 0.2266], ["Si", 0.3333, 0.1667, 0.2266], ["Si", 0.5, 0.5, 0.2266], ["Si", 0.6667, 0.8333, 0.2266], ["Si", 0.5, 1.0, 0.2266], ["Si", 0.6667, 0.3333, 0.2266], ["Si", 0.8333, 0.6667, 0.2266], ["Si", 0.8333, 0.1667, 0.2266], ["C", 0.1667, 0.6667, 0.2407], ["C", 0.3333, 0.0, 0.2407], ["C", 0.1667, 0.1667, 0.2407], ["C", 0.3333, 0.5, 0.2407], ["C", 0.5, 0.8333, 0.2407], ["C", 0.5, 0.3333, 0.2407], ["C", 0.6667, 0.6667, 0.2407], ["C", 0.8333, 0.0, 0.2407], ["C", 0.6667, 0.1667, 0.2407], ["C", 0.8333, 0.5, 0.2407], ["C", 0.0, 0.8333, 0.2407], ["C", 0.0, 0.3333, 0.2407], ["H", 0.1667, 0.6667, 0.2648], ["H", 0.3333, 0.0, 0.2648], ["H", 0.1667, 0.1667, 0.2648], ["H", 0.3333, 0.5, 0.2648], ["H", 0.5, 0.8333, 0.2648], ["H", 0.5, 0.3333, 0.2648], ["H", 0.6667, 0.6667, 0.2648], ["H", 0.8333, 0.0, 0.2648], ["H", 0.6667, 0.1667, 0.2648], ["H", 0.8333, 0.5, 0.2648], ["H", 0.0, 0.8333, 0.2648], ["H", 0.0, 0.3333, 0.2648], ["N", 0.1863, 0.6821, 0.707], ["Si", 0.1912, 0.6992, 0.8716], ["N", 0.3433, 0.1486, 0.6574], ["Be", 0.2561, 0.1383, 0.7215], ["O", 0.133, 0.5558, 0.8476], ["O", 0.8225, 0.6453, 0.6519], ["O", 0.2867, 0.4299, 0.8162], ["O", 0.8161, 0.8593, 0.8203], ["Si", 0.9039, 0.1976, 0.8673], ["O", 0.0313, 0.4003, 0.8018], ["O", 0.8387, 0.5191, 0.9135], ["O", 0.6051, 0.2502, 0.8221], ["Be", 0.461, 0.9182, 0.8318], ["O", 0.8399, 0.1688, 0.9615], ["Si", 0.5396, 0.8248, 0.7711], ["Si", 0.8268, 0.0157, 0.7446], ["O", 0.6371, 0.2997, 0.654], ["Si", 0.1435, 0.3459, 0.7929], ["N", 0.5041, 0.8419, 0.701], ["O", 0.6646, 0.1945, 0.9225], ["O", 0.3571, 0.9757, 0.8187], ["N", 0.8315, 0.8471, 0.9117], ["O", 0.8936, 0.6355, 0.7069], ["O", 0.3727, 0.5691, 0.8707], ["O", 0.0864, 0.2796, 0.8672], ["Si", 0.0186, 0.5367, 0.8164], ["N", 0.1729, 0.99, 0.7056], ["Si", 0.1933, 0.1062, 0.7897], ["O", 0.0874, 0.8728, 0.9106], ["O", 0.6857, 0.7, 0.7077], ["O", 0.3307, 0.2731, 0.8677], ["Be", 0.1794, 0.8209, 0.9274], ["O", 0.3532, 0.2157, 0.8052], ["O", 0.3078, 0.1632, 0.9638], ["O", 0.3029, 0.6512, 0.6526], ["N", 0.8239, 0.09, 0.8987], ["N", 0.0082, 0.5148, 0.6573], ["Si", 0.0201, 0.3604, 0.7387], ["Be", 0.4467, 0.1469, 0.8166], ["N", 0.1142, 0.7037, 0.8008], ["Be", 0.7931, 0.5215, 0.9477], ["O", 0.8627, 0.0803, 0.8377], ["O", 0.5787, 0.4872, 0.8068], ["Be", 0.0289, 0.6354, 0.7287], ["Si", 0.1606, 0.1807, 0.8781], ["Si", 0.4699, 0.7384, 0.8777], ["O", 0.8626, 0.2102, 0.6537], ["Si", 0.8137, 0.1982, 0.9264], ["O", 0.0244, 0.7744, 0.7477], ["Be", 0.5956, 0.2773, 0.9339], ["Si", 0.3359, 0.4278, 0.7309], ["N", 0.6895, 0.8393, 0.9637], ["Si", 0.8287, 0.7232, 0.7289], ["O", 0.9778, 0.5139, 0.9604], ["Be", 0.041, 0.7747, 0.781], ["O", 0.1323, 0.8024, 0.8565], ["O", 0.9579, 0.3511, 0.9165], ["Si", 0.3509, 0.7152, 0.7187], ["Be", 0.7557, 0.7535, 0.8482], ["O", 0.3565, 0.7055, 0.9614], ["O", 0.5874, 0.702, 0.7712], ["Si", 0.6861, 0.9367, 0.8325], ["O", 0.17, 0.3091, 0.9634], ["Si", 0.5699, 0.7331, 0.6916], ["Si", 0.4465, 0.853, 0.94], ["Si", 0.4829, 0.2847, 0.8821], ["O", 0.2097, 0.0952, 0.7546], ["Be", 0.6869, 0.4193, 0.8259], ["O", 0.8567, 0.5032, 0.8228], ["O", 0.4589, 0.4376, 0.754], ["Si", 0.166, 0.164, 0.9496], ["Be", 0.3459, 0.3023, 0.6721], ["N", 0.6544, 0.9696, 0.7486], ["Be", 0.248, 0.488, 0.8483], ["O", 0.9181, 0.1889, 0.749], ["O", 0.3771, 0.7459, 0.7551], ["N", 0.6526, 0.8162, 0.8635], ["N", 0.8259, 0.6708, 0.9625], ["Si", 0.9925, 0.5148, 0.9223], ["Be", 0.5727, 0.9995, 0.717], ["N", 0.1701, 0.8263, 0.6535], ["O", 0.0209, 0.0206, 0.9642], ["Si", 0.1728, 0.9793, 0.6699], ["O", 0.6749, 0.3709, 0.9633], ["O", 0.4402, 0.4579, 0.6543], ["Be", 0.6813, 0.1992, 0.8444], ["O", 0.5191, 0.9866, 0.9643], ["N", 0.5478, 0.8665, 0.8077], ["N", 0.1876, 0.3897, 0.7541], ["O", 0.7516, 0.605, 0.757], ["O", 0.9815, 0.4834, 0.7449], ["Si", 0.0106, 0.3486, 0.6678], ["Be", 0.8814, 0.5884, 0.6745], ["Si", 0.1714, 0.6799, 0.6698], ["O", 0.4555, 0.1241, 0.8754], ["O", 0.5045, 0.3252, 0.917], ["N", 0.8997, 0.9126, 0.7373], ["O", 0.8336, 0.2923, 0.8584], ["Be", 0.0738, 0.9371, 0.7351], ["O", 0.5439, 0.1224, 0.7038], ["Be", 0.7736, 0.5417, 0.882], ["O", 0.0175, 0.335, 0.7029], ["Si", 0.9696, 0.8588, 0.8879], ["Si", 0.9816, 0.0083, 0.8256], ["N", 0.0929, 0.9368, 0.8058], ["Si", 0.182, 0.8547, 0.8219], ["Si", 0.7178, 0.9052, 0.8993], ["N", 0.0781, 0.1631, 0.8016], ["O", 0.1589, 0.1686, 0.9142], ["O", 0.1668, 0.8262, 0.9625], ["N", 0.5425, 0.8214, 0.9126], ["Si", 0.8002, 0.7989, 0.9474], ["O", 0.6167, 0.0345, 0.8477], ["N", 0.1661, 0.3571, 0.6551], ["Si", 0.5993, 0.56, 0.7727], ["O", 0.3555, 0.9097, 0.9198], ["O", 0.8481, 0.7062, 0.868], ["Be", 0.4112, 0.9722, 0.887], ["O", 0.6239, 0.7761, 0.6559], ["Si", 0.512, 0.1462, 0.67], ["Be", 0.3169, 0.5062, 0.668], ["O", 0.6309, 0.424, 0.8655], ["N", 0.1369, 0.6503, 0.907], ["O", 0.0426, 0.9937, 0.6526], ["N", 0.3826, 0.5698, 0.7048], ["N", 0.0408, 0.0108, 0.8634], ["O", 0.5022, 0.0116, 0.6508], ["N", 0.3743, 0.8188, 0.8651], ["Be", 0.4088, 0.3823, 0.8132], ["O", 0.3164, 0.2948, 0.7075]]}, "definitions": "The barrier for holes is the channel's valence edge less the insulator's, and that for electrons is the insulator's conduction edge less the channel's. By our own rule, the glass's valence edge passes over one filled level for every 20 anions, which in oxides usually puts it 0.2 to 0.7 eV under the highest, and with nitrogen can put it further. Its conduction edge passes over up to as many empty levels that are spread over fewer than ten atoms.", "run_times": ["r²SCAN and HSE06 on the channel's crystal (8 atoms): 8 s on 16 vCPUs (Intel Xeon).", "melt, quench and vibrations of the glass with PET-MAD, 6 runs (131 atoms): 2,551 to 3,394 s each on 4 vCPUs (AMD EPYC).", "r²SCAN relaxation of the glass in the DFT code, 6 runs (131 atoms): 163 to 648 s each on 16 vCPUs (AMD EPYC, Intel Xeon).", "levels of the glass in the DFT code, once with HSE06 and twice with dielectric-dependent PBE0, 6 runs (131 atoms): 160 to 333 s each on 16 vCPUs (AMD EPYC, Intel Xeon).", "melt and quench of the insulator on the channel with PET-MAD, 10 runs (298 atoms): 1,390 to 1,984 s each on 16 vCPUs (AMD EPYC).", "r²SCAN relaxation of the stack in the DFT code, 10 runs (394 atoms): 148 to 304 s each on 16 vCPUs (AMD EPYC, Intel Xeon)."]}